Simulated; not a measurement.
{"material": "amorphous As₂₇Te₇₃", "family": "selector and phase-change alloys", "design": {"base": "Te", "second": "As", "second_percent": 27, "third": null, "third_percent": 0, "fourth": null, "fourth_percent": 0}, "nominal_atomic_percent": {"As": 27.0, "Te": 73.0}, "method": "One cell of this glass, which learned potentials quenched from the melt and DFT then relaxed. One cell's values scatter about the glass's. The melts were cooled under a load, which was chosen to bring six trial glasses near their measured densities. So fast a quench leaves more disorder than a real glass has, and the composition may really crystallise or unmix. VASP then calculated the cells in r²SCAN+rVV10 at one k-point, without spin. A cell counts as relaxed if no force is over 0.15 eV/Å. A learned potential proposes how the ions follow a strain or a field, and directions in which it slides are pinned. That can leave one cell's modulus a fifth too high. The moduli are Voigt's averages, an upper bound. Neighbours are counted within 0.4 Å of the sum of their covalent radii but not across four-membered rings, and their means are over the atoms. The mean bond length averages each kind of bond's median. The formation energy is from the elements' crystals and molecules, whose runs had their own cutoff and k-meshes, with no correction. The electrons' responses are plain r²SCAN's. The spectrum is of independent electrons on a finer mesh, with the empty bands raised by HSE06's shift. Tauc's line is fitted where α is 100,000 to 400,000 per cm. The index is at 1550 nm, from that spectrum alone. The index leaves out the defects' absorption, below the Tauc gap or under 0.25 eV in r²SCAN. A nearly gapless cell's index can be a fifth from the others'.", "check_against_measurements": {"summary": "Against measurements on chalcogenide films and glasses, this method's mean error, and its root-mean-square error in a change, were: density 3% low and 4% (32 cases, and 1 with no value); Young's modulus 14% low and 20% (32 cases); index 7% high and 11% (18 cases); dielectric constant κ 4% high and 24% (8 cases, and 2 with no value); Tauc gap 22% low and 29% (27 cases). Over amorphous materials of all sorts, they were 1% high and 2% for 50 bond lengths, and 1% high and 13% for 53 coordination numbers. Between like materials the Tauc gap did no better than predicting no change. There were too few cases to judge dielectric constant κ. No formation energy or thermal conductivity was compared.", "properties": {"density": {"bar": "met", "least_change_taken_as_resolved": "10%"}, "Young's modulus": {"bar": "missed, with an error in a change of 20%, against a bar of 13% and 44% for predicting no change", "least_change_taken_as_resolved": "22%"}, "refractive index": {"bar": "missed, with an error in a change of 11%, against a bar of 3.5% and 22% for predicting no change", "least_change_taken_as_resolved": "13%"}, "mean bond length": {"bar": "missed, with an error in a change of 2.7% among films, against a bar of 2% and 22% for predicting no change", "least_change_taken_as_resolved": "4%"}, "mean coordination number": {"bar": "missed, with an error in a change of 13% (15% among films), against a bar of 10% and 69% for predicting no change", "least_change_taken_as_resolved": "17%"}}, "failed": {"Tauc gap, between like materials": "an error in a change of 29%, against a bar of 9% and 24% for predicting no change"}}, "atoms_in_the_cell": {"As": 28, "Te": 75}, "density_g_per_cm3": 5.384, "youngs_modulus_gpa": 17.353, "mean_coordination": 2.311, "mean_bond_length_angstrom": 2.702, "formation_energy_ev_per_atom": 0.111, "refractive_index": 4.23, "tauc_gap_ev": 0.801, "bulk_modulus_gpa": 15.622, "shear_modulus_gpa": 6.599, "electronic_dielectric_constant": 15.589, "hse06_gap_between_levels_at_gamma_ev": 1.079, "failures": [], "structure_from_the_learned_potential": {"cubic_cell_side_angstrom": 15.001, "positions_angstrom": {"As": [[12.368, 7.594, 4.233], [11.608, 10.52, 12.525], [4.223, 6.546, 2.964], [4.501, 9.283, 7.986], [5.512, 5.601, 0.271], [2.933, 3.051, 10.884], [7.94, 10.517, 13.029], [0.641, 5.967, 2.732], [13.677, 5.395, 8.164], [14.346, 1.518, 2.227], [10.19, 4.782, 10.6], [12.235, 4.958, 1.385], [10.746, 12.023, 3.725], [14.375, 10.253, 6.42], [0.79, 14.74, 14.063], [2.87, 13.919, 2.482], [10.194, 4.214, 8.176], [0.83, 12.543, 2.561], [5.818, 8.863, 10.062], [4.234, 4.843, 12.041], [11.127, 7.084, 10.478], [6.453, 3.711, 11.77], [2.357, 10.03, 8.975], [0.379, 12.551, 0.146], [8.685, 14.038, 6.424], [0.198, 10.609, 11.915], [1.85, 4.904, 9.678], [5.894, 5.604, 4.531]], "Te": [[7.556, 5.531, 10.233], [13.113, 9.961, 10.437], [5.813, 3.837, 8.346], [7.849, 5.084, 2.802], [2.778, 12.963, 10.841], [5.136, 7.722, 13.716], [14.382, 7.326, 13.447], [7.588, 4.519, 14.062], [8.868, 1.943, 8.554], [14.517, 13.153, 8.127], [1.567, 4.109, 7.229], [7.383, 12.097, 8.547], [13.879, 1.823, 11.401], [13.714, 13.924, 3.266], [5.993, 12.133, 0.529], [8.278, 13.039, 4.054], [10.53, 0.216, 10.057], [2.165, 9.205, 1.291], [2.804, 0.333, 4.676], [6.804, 2.13, 4.426], [12.492, 3.112, 7.636], [8.383, 13.594, 0.414], [3.31, 10.265, 4.54], [3.267, 14.441, 13.189], [11.064, 7.626, 13.131], [7.966, 7.836, 13.158], [2.851, 11.347, 14.653], [5.654, 10.88, 11.803], [11.26, 13.434, 6.842], [3.855, 3.717, 14.438], [11.028, 10.682, 7.343], [14.722, 13.22, 11.706], [5.35, 11.389, 6.677], [8.185, 9.078, 8.895], [14.193, 9.51, 3.923], [7.524, 1.31, 0.231], [9.505, 11.168, 11.043], [11.4, 4.462, 13.889], [5.794, 14.908, 5.742], [10.297, 0.391, 2.967], [10.032, 1.241, 5.682], [12.593, 13.557, 0.576], [12.03, 13.29, 12.611], [5.502, 1.733, 2.04], [4.086, 6.219, 9.296], [2.043, 7.072, 14.6], [13.166, 5.449, 10.756], [10.009, 9.746, 4.825], [1.301, 12.039, 6.149], [2.214, 0.975, 1.014], [2.632, 8.286, 10.908], [0.427, 0.716, 8.325], [9.116, 1.053, 12.29], [8.95, 8.802, 1.866], [8.68, 7.034, 6.632], [11.916, 7.14, 7.39], [2.69, 4.426, 3.378], [2.785, 7.583, 4.994], [12.06, 2.522, 3.228], [0.701, 8.386, 7.768], [6.952, 14.286, 12.009], [14.175, 9.933, 14.282], [10.609, 11.063, 1.248], [3.767, 2.437, 6.945], [6.309, 14.65, 9.362], [12.287, 7.673, 1.528], [9.946, 5.266, 4.584], [6.569, 8.028, 5.184], [12.499, 1.869, 13.816], [0.381, 1.924, 4.591], [13.941, 5.375, 4.626], [14.744, 4.229, 0.932], [3.146, 0.006, 8.85], [6.48, 10.075, 2.406], [1.041, 3.157, 12.733]]}}, "structure_relaxed_by_dft": {"cubic_cell_side_angstrom": 15.324, "positions_angstrom": {"As": [[12.939, 7.774, 4.255], [11.7, 10.704, 12.509], [4.426, 6.719, 3.16], [4.53, 9.682, 8.183], [6.205, 5.589, 0.189], [3.16, 3.081, 11.264], [8.114, 10.851, 13.13], [0.834, 6.151, 2.984], [14.11, 5.534, 8.889], [14.586, 1.469, 2.334], [10.126, 5.168, 10.662], [12.793, 5.228, 1.586], [10.585, 12.745, 3.549], [14.663, 10.121, 6.799], [0.591, 14.636, 14.25], [2.504, 13.98, 2.511], [10.539, 4.293, 8.375], [0.415, 12.674, 2.417], [5.632, 9.366, 10.406], [4.554, 4.876, 12.343], [11.283, 7.431, 10.387], [6.779, 3.884, 11.757], [2.317, 10.264, 9.192], [0.252, 12.391, 15.293], [8.435, 14.439, 6.22], [0.033, 10.586, 11.693], [2.143, 5.014, 10.071], [6.154, 5.818, 4.722]], "Te": [[7.6, 5.767, 10.064], [13.129, 10.116, 10.398], [5.618, 3.658, 8.37], [8.118, 5.334, 3.043], [2.887, 13.049, 11.068], [5.238, 7.849, 14.421], [0.026, 7.139, 12.974], [8.107, 4.781, 13.897], [9.175, 2.064, 8.715], [14.533, 13.32, 8.22], [1.285, 4.019, 7.822], [7.283, 12.847, 8.713], [14.418, 1.991, 12.17], [13.677, 14.252, 2.821], [6.415, 11.314, 0.422], [8.069, 13.705, 3.67], [10.76, 0.427, 10.393], [2.353, 9.385, 1.517], [2.328, 15.274, 4.779], [6.676, 2.307, 4.431], [12.924, 3.241, 8.445], [8.042, 13.636, 0.382], [3.346, 10.452, 4.801], [3.149, 14.535, 13.498], [10.812, 8.06, 13.287], [8.058, 8.237, 12.925], [2.816, 11.625, 15.234], [5.749, 11.418, 12.103], [12.423, 14.611, 6.665], [4.434, 3.783, 14.734], [10.867, 12.391, 7.277], [15.121, 13.248, 11.726], [5.337, 11.821, 6.915], [9.349, 9.119, 9.14], [14.776, 9.609, 4.247], [6.49, 0.639, 0.093], [9.659, 11.344, 10.904], [11.878, 4.861, 14.481], [6.024, 0.31, 6.253], [10.214, 0.652, 2.747], [10.08, 1.142, 5.533], [12.757, 14.083, 15.3], [12.353, 13.619, 12.402], [5.093, 1.364, 2.385], [4.331, 6.065, 9.054], [2.565, 7.238, 15.104], [13.363, 5.682, 11.474], [10.568, 10.61, 5.086], [1.151, 12.025, 6.457], [2.046, 0.682, 0.873], [3.203, 8.615, 11.1], [0.36, 0.476, 8.663], [9.416, 0.971, 12.724], [9.466, 8.975, 2.209], [9.464, 7.456, 6.327], [12.436, 7.238, 7.826], [2.861, 4.617, 3.639], [3.033, 7.722, 5.212], [12.262, 2.589, 3.105], [0.924, 8.361, 8.028], [7.306, 14.449, 12.427], [14.574, 9.606, 14.036], [10.646, 11.36, 1.303], [3.456, 2.383, 7.077], [6.356, 15.192, 9.85], [12.988, 7.909, 1.594], [9.436, 4.786, 5.47], [6.835, 8.213, 5.639], [12.857, 2.148, 14.433], [0.099, 1.665, 4.836], [14.366, 5.627, 4.847], [15.286, 4.391, 1.2], [3.09, 15.191, 9.144], [6.899, 9.953, 2.843], [1.368, 3.334, 13.22]]}}, "run_times": ["melt and quench on a learned NEP in LAMMPS, and an anneal on PET-MAD-S 1.6, 6 runs (97 to 103 atoms): 873 to 1,333 s each on 4 vCPUs (AMD EPYC).", "r²SCAN+rVV10 relaxation in VASP, 6 runs (97 to 103 atoms): 1,470 to 2,940 s each on 16 vCPUs (AMD EPYC, Intel Xeon).", "r²SCAN response to a field in VASP, with no result, 3 runs: 91 to 8,336 s each on 16 vCPUs (AMD EPYC, Intel Xeon).", "r²SCAN+rVV10 elastic constants in VASP, 6 runs (97 to 103 atoms): 1,064 to 1,875 s each on 16 vCPUs (AMD EPYC, Intel Xeon).", "HSE06 levels in VASP, 4 runs (97 to 103 atoms): 180 to 305 s each on 16 vCPUs (AMD EPYC, Intel Xeon).", "r²SCAN optical spectrum in VASP, 4 runs (97 to 103 atoms): 568 to 872 s each on 16 vCPUs (AMD EPYC).", "r²SCAN response to a field in VASP (103 atoms): 4,642 s on 16 vCPUs (Intel Xeon).", "r²SCAN+rVV10 force constants in VASP (103 atoms): 610 s on 16 vCPUs (AMD EPYC)."]}